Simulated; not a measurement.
{"formula": "KLiSr2I6", "space_group": "R3", "property": "Bader charges", "method": {"name": "r²SCAN+rVV10, with Bader's analysis of the density", "program": "our DFT code", "known_error": "In our tests on over 100 crystals, our DFT code's and VASP's mean charges of an element differed by 0.01 e in the median, and by about 0.3 e at most, in perchlorates, where our DFT code's match a calculation with all the electrons."}, "notes": ["A Bader charge is not an oxidation state: in a salt it's usually smaller, and in an alloy it also counts how the atoms share the space.", "Our own script averages the atoms' charges, and gives any maximum of the density on a bond between two like atoms of a non-metal or metalloid to those atoms.", "The values leave out spin–orbit coupling.", "The remaining notes are on the crystal's structure and ground state.", "The gap of a halide in r²SCAN+rVV10 is typically 25 to 35% too narrow, by our tests.", "With spin–orbit coupling a gap in r²SCAN+rVV10 is usually too narrow, so it needn't be nearer the real one than the gap without."], "values": {"mean_charges_e": {"K": 0.82, "Li": 0.92, "Sr": 1.56, "I": -0.81}, "mean_basin_volumes_Å3": {"K": 21.9, "Li": 4.5, "Sr": 20.9, "I": 57.7}}, "structure": {"cell": {"a": 8.133, "c": 22.163}, "sites": [["K", "3a", 0, 0, 0], ["Li", "3a", 0, 0, 0.4893], ["Sr", "3a", 0, 0, 0.3006], ["Sr", "3a", 0, 0, 0.8092], ["I", "9b", 0.0072, 0.3567, 0.2303], ["I", "9b", 0.0148, 0.7134, 0.4034]], "relaxed_in": "r²SCAN+rVV10", "starting_structure": "a calculated one from the Alexandria database"}, "ground_state": {"method": "r²SCAN+rVV10", "program": "our DFT code", "energy_above_hull_meV_per_atom": 51, "magnetic_order": "none"}, "notes_on_the_results": {"notes": ["The basins leave out 2% of the cell, where the density is under 0.001 electrons per bohr³."]}, "run_times": {"this_property": ["Our DFT code, r²SCAN+rVV10 single point with Bader charges (10 atoms, 98 k-points): 54 s on 4 vCPUs (Intel Xeon)."]}}